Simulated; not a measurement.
{"formula": "Sc3TlC", "space_group": "Pm-3m", "property": "electric field gradients and quadrupole couplings", "method": {"name": "r²SCAN", "program": "dft", "known_error": "In our tests on 74 crystals, 83 quadrupole couplings of various elements lay typically 10% from the measured ones, and within 25% four times in five, though small ones can be far off."}, "notes": ["The gradients are for atoms at rest. Vzz is the tensor's principal value of largest size. A coupling is the size of eQVzz/h, for the isotope's tabulated quadrupole moment Q (Stone, IAEA, INDC(NDS)-0833, 2021).", "Spin–orbit coupling is left out, which can move the gradients at and beside Tl. In our tests it moved some heavy elements' by next to nothing, and Bi's in Bi₂Se₃ by over half."], "caution": "The crystal's structure or ground state is in some doubt; see the notes after the results.", "structure": {"cell": {"a": 4.536}, "sites": [["Sc", "3c", 0, 0.5, 0.5], ["Tl", "1a", 0, 0, 0], ["C", "1b", 0.5, 0.5, 0.5]], "relaxed_in": "r²SCAN", "starting_structure": "a calculated one from the Materials Project"}, "values": {"sites": {"Sc": {"Vzz_1e21_V_per_m2": -10.4, "asymmetry": 0.0, "Vzz_axis": "along ⟨100⟩ (towards a neighbouring C)", "isotope": "45Sc", "quadrupole_coupling_size_MHz": 55.4, "highest_NQR_line_MHz": 11.9}, "Tl": {"Vzz_1e21_V_per_m2": 0.0}, "C": {"Vzz_1e21_V_per_m2": 0.0}}}, "ground_state": {"method": "r²SCAN", "program": "dft", "energy_above_hull_meV_per_atom": 0, "magnetic_order": "none"}, "notes_on_the_results": {"notes": ["Among the atoms of Sc, Vzz lies along 3 different directions.", "The remaining notes are on the crystal's structure and ground state.", "The ground state's bands, in r²SCAN, touch or overlap only slightly, and that functional can close a real gap."]}, "run_times": {"this_property": ["r²SCAN single point with electric field gradients, 2 runs (5 atoms): 7 s (2,048 k-points) and 10 s (4,394 k-points) on 4 vCPUs (AMD EPYC)."]}}